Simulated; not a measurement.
{"formula": "TaN", "space_group": "Fm-3m", "property": "formation and cohesive energy", "units": {"formation energy": "eV per atom", "cohesive energy": "eV per atom"}, "notes": ["These energies are for 0 K, without zero-point motion, and without spin–orbit coupling unless their method names it.", "The starting structure is a calculated one from the Materials Project, with 2 atoms in the primitive cell.", "A method without structure_from relaxed the crystal itself. Its time sums all of its runs on this crystal, with any search of magnetic orders. A method with structure_from starts from that ground state, whose runs its time leaves out, and so does one with relaxed_again_from, which then relaxes the crystal by its own method. Runs on elements and free atoms, which many crystals share, are mostly left out too. Machines differ, so like runs' times can differ severalfold. K-points are counted before symmetry."], "calculated": {"learned potentials": [{"method": "MACE-MPA-0 (a learned potential that was trained on PBE), at its own relaxed structure and not DFT's", "program": "UPET 0.3.1; MACE 0.3.16; ASE 3.30", "values": {"formation energy": -0.847}, "vCPU_hours": 0.15, "longest_run": "The learned potentials MACE-MPA-0, PET-MAD, PET-OMat and PET-OMATPES, relaxation in each (22 atoms): 21 s on 4 vCPUs (AMD EPYC)", "time_is_shared_with": ["PET-MAD", "PET-OMATPES", "PET-OMat"]}, {"method": "PET-MAD (a learned potential that was trained on r²SCAN), at its own relaxed structure and not DFT's", "program": "UPET 0.3.1; MACE 0.3.16; ASE 3.30", "values": {"formation energy": -0.95}, "vCPU_hours": 0.15, "longest_run": "The learned potentials MACE-MPA-0, PET-MAD, PET-OMat and PET-OMATPES, relaxation in each (22 atoms): 21 s on 4 vCPUs (AMD EPYC)", "time_is_shared_with": ["PET-OMATPES", "PET-OMat", "MACE-MPA-0"]}, {"method": "PET-OMat (a learned potential that was trained on PBE), at its own relaxed structure and not DFT's", "program": "UPET 0.3.1; MACE 0.3.16; ASE 3.30", "values": {"formation energy": -0.829}, "vCPU_hours": 0.15, "longest_run": "The learned potentials MACE-MPA-0, PET-MAD, PET-OMat and PET-OMATPES, relaxation in each (22 atoms): 21 s on 4 vCPUs (AMD EPYC)", "time_is_shared_with": ["PET-MAD", "PET-OMATPES", "MACE-MPA-0"]}, {"method": "PET-OMATPES (a learned potential that was trained on r²SCAN), at its own relaxed structure and not DFT's", "program": "UPET 0.3.1; MACE 0.3.16; ASE 3.30", "values": {"formation energy": -0.928}, "vCPU_hours": 0.15, "longest_run": "The learned potentials MACE-MPA-0, PET-MAD, PET-OMat and PET-OMATPES, relaxation in each (22 atoms): 21 s on 4 vCPUs (AMD EPYC)", "time_is_shared_with": ["PET-MAD", "PET-OMat", "MACE-MPA-0"]}], "the local density approximation": [{"method": "LDA", "program": "our DFT code", "notes": ["Its PAW files were made for PBE, and in tests two programs' LDA formation energies typically differed by 0.01 eV per atom, and by 0.02 in oxides."], "values": {"formation energy": -1.26}, "vCPU_hours": 0.024, "longest_run": "Our DFT code, LDA relaxation (2 atoms, 22×22×22 k-mesh, 4 steps): 8 s on 4 vCPUs (Intel Xeon)"}], "GGAs": [{"method": "AM05", "program": "VASP 6.6.1", "notes": ["H₂ and N₂ may have been run in smaller boxes in this functional, which moves their energies by about 4 and 3 meV per atom."], "values": {"formation energy": -0.958}}, {"method": "BLYP", "program": "our DFT code", "values": {"formation energy": -0.709}, "vCPU_hours": 0.024, "longest_run": "Our DFT code, BLYP relaxation (2 atoms, 16×16×16 k-mesh, 7 steps): 8 s on 4 vCPUs (Intel Xeon)"}, {"method": "PBE", "program": "VASP 6.6.1", "values": {"formation energy": -0.831}}, {"method": "PBE", "program": "our DFT code", "values": {"formation energy": -0.826}, "vCPU_hours": 0.024, "longest_run": "Our DFT code, PBE relaxation (2 atoms, 21×21×21 k-mesh, 4 steps): 8 s on 4 vCPUs (Intel Xeon)"}, {"method": "PBEsol", "program": "our DFT code", "values": {"formation energy": -1.044}, "vCPU_hours": 0.024, "longest_run": "Our DFT code, PBEsol relaxation (2 atoms, 21×21×21 k-mesh, 4 steps): 8 s on 4 vCPUs (Intel Xeon)"}, {"method": "PBEsol", "program": "VASP 6.6.1", "values": {"formation energy": -1.053}}, {"method": "revPBE", "program": "our DFT code", "values": {"formation energy": -0.671}, "vCPU_hours": 0.022, "longest_run": "Our DFT code, revPBE relaxation (2 atoms, 21×21×21 k-mesh, 4 steps): 6 s on 4 vCPUs (Intel Xeon)"}, {"method": "RPBE", "program": "our DFT code", "values": {"formation energy": -0.643}, "vCPU_hours": 0.024, "longest_run": "Our DFT code, RPBE relaxation (2 atoms, 21×21×21 k-mesh, 4 steps): 8 s on 4 vCPUs (Intel Xeon)"}], "GGAs with dispersion forces": [{"method": "BEEF-vdW", "program": "VASP 6.6.1", "values": {"formation energy": -0.74}}, {"method": "optB86b-vdW", "program": "VASP 6.6.1", "values": {"formation energy": -1.047}}, {"method": "optB88-vdW", "program": "VASP 6.6.1", "values": {"formation energy": -1.022}}, {"method": "PBE+D3", "program": "our DFT code", "values": {"formation energy": -0.964}, "vCPU_hours": 0.019, "longest_run": "Our DFT code, PBE+D3 relaxation (2 atoms, 21×21×21 k-mesh, 4 steps): 5 s on 4 vCPUs (Intel Xeon)"}, {"method": "rev-vdW-DF2", "program": "VASP 6.6.1", "values": {"formation energy": -1.024}}, {"method": "revPBE+D3", "program": "our DFT code", "values": {"formation energy": -0.949}, "vCPU_hours": 0.027, "longest_run": "Our DFT code, revPBE+D3 relaxation (2 atoms, 21×21×21 k-mesh, 4 steps): 8 s on 4 vCPUs (Intel Xeon)"}, {"method": "rVV10", "program": "VASP 6.6.1", "values": {"formation energy": -0.833}}, {"method": "vdW-DF-cx", "program": "VASP 6.6.1", "values": {"formation energy": -1.07}}, {"method": "vdW-DF2", "program": "VASP 6.6.1", "values": {"formation energy": -0.703}}, {"method": "vdW-DF3-opt2", "program": "VASP 6.6.1", "values": {"formation energy": -1.061}}, {"method": "BEEF-vdW, with its ensemble's spread", "program": "VASP 6.6.1", "relaxed_again_from": "r²SCAN", "uncertainty_of_the_calculation": {"formation energy": 0.22}, "values": {"formation energy": -0.74}}], "meta-GGAs": [{"method": "LAK", "program": "VASP 6.6.1", "values": {"formation energy": -0.808}}, {"method": "MS2", "program": "VASP 6.6.1", "values": {"formation energy": -0.871}}, {"method": "OFR2", "program": "VASP 6.6.1", "notes": ["In our tests this functional took one or more elements, which it isn't run on, to energies that seem too low by over 0.1 eV per atom. A compound could do the same."], "values": {"formation energy": -0.977}}, {"method": "revTPSS", "program": "VASP 6.6.1", "notes": ["In our tests this functional took one or more elements, which it isn't run on, to energies that seem too low by over 0.1 eV per atom. A compound could do the same."], "values": {"formation energy": -0.938}}, {"method": "r²SCAN", "program": "our DFT code", "values": {"formation energy": -0.962, "cohesive energy": 7.33}, "vCPU_hours": 0.052, "longest_run": "Our DFT code, r²SCAN relaxation (2 atoms, 21×21×21 k-mesh, 4 steps): 22 s on 4 vCPUs (Intel Xeon)"}, {"method": "r²SCAN", "program": "VASP 6.6.1", "values": {"formation energy": -0.962, "cohesive energy": 7.3}}, {"method": "r²SCAN", "program": "ABINIT 10.8.3", "notes": ["With this program's PAW files, the formation energies of some oxides, nitrides and fluorides lay 0.04 to 0.07 eV per atom from another program's in tests."], "values": {"formation energy": -0.946}}, {"method": "r²SCAN+D3", "program": "our DFT code", "values": {"formation energy": -1.029}, "vCPU_hours": 0.032, "longest_run": "Our DFT code, r²SCAN+D3 relaxation (2 atoms, 21×21×21 k-mesh, 4 steps): 10 s on 4 vCPUs (Intel Xeon)"}, {"method": "r²SCAN+D4", "program": "our DFT code", "values": {"formation energy": -1.027}, "vCPU_hours": 0.03, "longest_run": "Our DFT code, r²SCAN+D4 relaxation (2 atoms, 21×21×21 k-mesh, 4 steps): 8 s on 4 vCPUs (Intel Xeon)"}, {"method": "r²SCAN+rVV10", "program": "our DFT code", "values": {"formation energy": -1.047, "cohesive energy": 7.61}, "vCPU_hours": 0.046, "longest_run": "Our DFT code, r²SCAN+rVV10 relaxation (2 atoms, 21×21×21 k-mesh, 4 steps): 12 s on 4 vCPUs (Intel Xeon)"}, {"method": "r²SCAN-L", "program": "VASP 6.6.1", "notes": ["In our tests this functional took one or more elements, which it isn't run on, to energies that seem too low by over 0.1 eV per atom. A compound could do the same."], "values": {"formation energy": -0.878}}, {"method": "SCAN", "program": "VASP 6.6.1", "values": {"formation energy": -0.897}}, {"method": "r²SCAN+rVV10, corrected for spin–orbit coupling", "program": "our DFT code", "structure_from": "r²SCAN+rVV10", "spin_orbit_shift_from": {"formation energy": "r²SCAN+rVV10+SOC in our DFT code", "cohesive energy": "r²SCAN+rVV10+SOC in our DFT code"}, "values": {"formation energy": -1.036, "cohesive energy": 7.38}, "vCPU_hours": 0.016, "longest_run": "Our DFT code, r²SCAN+rVV10+SOC single point with density of states (2 atoms, 19×19×19 k-mesh): 14 s on 4 vCPUs (Intel Xeon)"}, {"method": "r²SCAN, corrected for spin–orbit coupling", "program": "our DFT code", "structure_from": "r²SCAN", "spin_orbit_shift_from": {"formation energy": "r²SCAN+SOC in our DFT code", "cohesive energy": "r²SCAN+SOC in our DFT code"}, "values": {"formation energy": -0.951, "cohesive energy": 7.1}, "vCPU_hours": 0.011, "longest_run": "Our DFT code, r²SCAN+SOC single point with density of states (2 atoms, 19×19×19 k-mesh): 10 s on 4 vCPUs (AMD EPYC)"}], "hybrid functionals": [{"method": "B3LYP", "program": "our DFT code", "values": {"formation energy": -0.776}, "vCPU_hours": 0.75, "longest_run": "Our DFT code, B3LYP relaxation (2 atoms, 2,000 k-points, 5 steps): 63 s on 16 vCPUs (AMD EPYC)"}, {"method": "HSE06", "program": "our DFT code", "values": {"formation energy": -0.897}, "vCPU_hours": 0.97, "longest_run": "Our DFT code, HSE06 relaxation (2 atoms, 2,000 k-points, 4 steps): 98 s on 16 vCPUs (AMD EPYC)"}, {"method": "HSE06", "program": "VASP 6.6.1", "values": {"formation energy": -0.895}}, {"method": "HSE06+D3", "program": "our DFT code", "values": {"formation energy": -1.035}, "vCPU_hours": 0.92, "longest_run": "Our DFT code, HSE06+D3 relaxation (2 atoms, 13×13×13 k-mesh, 5 steps): 63 s on 16 vCPUs (AMD EPYC)"}, {"method": "HSEsol", "program": "our DFT code", "values": {"formation energy": -1.05}, "vCPU_hours": 0.76, "longest_run": "Our DFT code, HSEsol relaxation (2 atoms, 2,000 k-points, 5 steps): 56 s on 16 vCPUs (AMD EPYC)"}, {"method": "PBE0", "program": "our DFT code", "values": {"formation energy": -0.878}, "vCPU_hours": 0.76, "longest_run": "Our DFT code, PBE0 relaxation (2 atoms, 2,000 k-points, 4 steps): 69 s on 16 vCPUs (AMD EPYC)"}, {"method": "r²SCAN0", "program": "our DFT code", "values": {"formation energy": -0.942}, "vCPU_hours": 0.67, "longest_run": "Our DFT code, r²SCAN0 relaxation (2 atoms, 2,000 k-points, 4 steps): 44 s on 16 vCPUs (AMD EPYC)"}, {"method": "r²SCANh", "program": "our DFT code", "values": {"formation energy": -0.954}, "vCPU_hours": 0.78, "longest_run": "Our DFT code, r²SCANh single point (2 atoms, 2,000 k-points, spin-polarised): 54 s on 16 vCPUs (Intel Xeon)"}, {"method": "HSE06, corrected for spin–orbit coupling", "program": "our DFT code", "structure_from": "HSE06", "spin_orbit_shift_from": {"formation energy": "r²SCAN+SOC in our DFT code"}, "values": {"formation energy": -0.886}, "vCPU_hours": 0.013, "longest_run": "Our DFT code, r²SCAN+SOC single point with density of states (2 atoms, 19×19×19 k-mesh): 12 s on 4 vCPUs (Intel Xeon)"}], "the RPA": [{"method": "RPA", "program": "VASP 6.6.1", "structure_from": "r²SCAN", "uncertainty_of_the_calculation": {"formation energy": 0.03, "cohesive energy": 0.14}, "notes": ["The RPA's orbitals, r²SCAN's and not PBEsol's, were chosen here partly because they matched measured energies and volumes slightly better, in tests that may have included this crystal."], "values": {"formation energy": -0.94, "cohesive energy": 7.37}}]}, "without_a_value": [{"methods": ["AFQMC on cohesion, on r²SCAN in our DFT code"], "why": "Our set-up doesn't run it: AFQMC isn't set up for Ta, for want of an atomic dataset with which its Hartree–Fock and RPA parts are known to be sound."}, {"methods": ["diffusion Monte Carlo on cohesion, on r²SCAN in our DFT code"], "why": "Our set-up doesn't run it: As it's set up here, diffusion Monte Carlo takes only an insulator without moments, and this crystal isn't one."}]}